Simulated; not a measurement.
{"what": "the O 1s, Hf 4f and Ti 2p XPS lines at a defect", "defect": "interstitial O", "place": "1.9 Å from the electrode's outer plane at interface 2", "stack": "amorphous HfO₂ between TiN(001) electrodes", "series": ["XPS lines: Interstitial O, in a stack of amorphous HfO₂ between TiN(001) electrodes, by its depth", "XPS lines: Interstitial O at the interface, for amorphous HfO₂ between electrodes, by the electrode"], "model": "The clean cell has 289 atoms and an area of 116 Å², with sides of 10.8 and 10.8 Å. It repeats the electrode and the oxide with no vacuum, so it's a shorted capacitor with two interfaces, whose outer planes of metal are 18.8 Å apart. The electrode is 5 atomic planes of rock-salt TiN(001). It has r²SCAN's lattice. The oxide has its exact formula, with no further oxygen for the electrode. So thin a glass lies partly in layers along the electrodes. The learned potential PET-MAD melted the oxide and cooled it over 19 ps to its bulk's density, with springs that kept the electrode whole and the layers from mixing. r²SCAN took the lowest of 3 such stacks, tried 14 local disturbances on it (none of the last round lowered it by over 0.06 eV), and relaxed its atoms and period. It is one model, and a real interface has many structures. A barrier comes from a straight line through the oxide's inner potentials, extended towards the metal, though in a glass they can bend. ", "method": "XPS binding energies by ΔSCF in VASP 6.6.1, with plane waves to 420 eV and PAW potentials, in the meta-GGA r²SCAN, the meta-GGA LAK and the GGA PBEsol, each self-consistent. A binding energy is the total energy with one core electron taken from one atom, less the ground state's, with the atoms held. The valence electrons relax about the hole. The hole is spherical and has no spin, and the other core electrons are frozen, so there are no multiplets, spin–orbit splittings, satellites or widths. The structures were relaxed beforehand in our DFT code's r²SCAN. The runs have the one k-point (¼, ¼, 0), 0.2 eV of Gaussian smearing and no spin. The electron goes to the Fermi level, so the cell stays neutral. The hole's periodic images are removed by this study's own model of a Gaussian charge between grounded plates, with the oxide's calculated optical permittivity. The metal's electrons screen the hole, partly on its own atom, whose gain is counted in the bands within about 1 eV of the Fermi level. Holes are made only in the metal and within about 5.5 Å of it, since in so small a cell a further one and its images can pull the oxide's conduction band down to the Fermi level. The defect has the lowest form that a search found near its site, from starts that were built by rule or proposed by learned potentials. It's named as it was built, and its bonds show what it became. Only a few of the added and near atoms have a hole. Most near ones were picked for a bond to an added atom or for the largest change of their potential in our DFT code, so they aren't typical. The Fermi level sets its charge. Its own images are removed by that model too, with the static permittivity and a charge that is fitted to the far atoms' levels. The PAW files are Hf_sv_GW, N, O and Ti_sv. Where mixing didn't settle, a run went on by direct minimisation, and any error from FEXCP is that first try's.", "known_errors": "Against measurements, this study's HSE06 values (r²SCAN's at metals) were off on average by 0.32 eV (28.4%) in 55 shifts of atoms at interfaces or defects (with the right sign in 50 of the 51 of 0.3 eV or more), 0.33 eV (12.1%) in 16 shifts between layers (with the right sign in 16 of the 16 of 0.3 eV or more) and 0.42 eV (42% of a typical shift of 1 eV) in 38 lines counted from another element's or from a metal's Fermi level. Our marks are 25% with nine right signs in ten for each of the first two groups, and 0.5 eV for the third. By those, the first misses. Without GeO₂'s values, whose miss led us to change Ge's PAW file, the first group was 0.29 eV (26.6%) off, and the first misses. 49 more measured values have no calculated one. A measured peak's assignment to a bonding is itself often inferred, and some were measured on another shell, as Ga's and Ge's 3d. Of the shifts in the first two groups, O's 12 were 0.50 eV (32.1%) off. As a test of the frozen core, HSE06's shifts between gas molecules were set against all-electron ΔSCF in PySCF: O 1s was, on average over 15 shifts, 0.02 eV (1%) off; Hf 4f was, on average over 3 shifts, 0.29 eV (21%) too large; Ti 2p was, in one shift, 0.29 eV (7%) too large. The oxide's binding energies include this model's interface dipole, and are probably too high: against 18 measurements, such stacks' barriers for electrons in our DFT code's HSE06 were 0.8 eV off on average (25%) with oxidised interfaces and 1.3 eV (42%) with stoichiometric ones, mostly too low. In r²SCAN, in two stacks on Ru, a 4 × 4 mesh of k-points lowered the metal's line by 0.12 to 0.13 eV, which can be most of a metal atom's shift, and six of the oxide's by up to 0.06 eV (6% of a shift of 1 eV). In four stacks, twice the area moved eight of the oxide's lines by −0.07 to +0.12 eV. It raised most those whose hole draws part of an electron into the oxide, as happens where the barrier is low. ", "notes": ["With the defect, O166 lies 2.5 Å from its own site in the clean stack; the added O290 has taken the site of O166; 6 bonds beyond the defect's own atoms have formed or broken, so the changes include a rearrangement of the stack.", "No value is given where the hole and its periodic images pull an empty level of the oxide down to the Fermi level, and so draw electrons from the metal, which sudden photoemission need not do. That is so in r²SCAN, LAK and PBEsol for Hf245 in the clean stack, Hf204 in the clean stack and Hf162 in the clean stack.", "A hole within 3.5 Å of the metal can take much of an electron from it. Its value is then that of this well-screened state, which lies up to about 1 eV under the poorly screened one, may hold only part of the line's intensity, and doesn't count in a mean line. That is so in r²SCAN, LAK and PBEsol for Hf225 in the clean stack and Hf225 with the defect."], "conventions": "A shift is positive where the binding energy is higher, and counts from a layer's mean line in the clean stack: O 1s and Hf 4f from that of the amorphous HfO₂ and Ti 2p from that of the electrode. A mean line is that of the layer's regular inner atoms, with their mean initial state and the mean screening of up to three of them. In the oxide they are those 3 to 5.5 Å from the metal, which screens them more than it would a thick film, and so unevenly that this zero is uncertain by a few tenths of an eV. A shift's initial-state part is that of the core's Kohn–Sham level in the ground state, and its final-state part is the rest, which comes from how the hole is screened. Each binding energy is calculated as a difference from the same line in a gas, and put on an absolute scale by the measured O 1s at 539.9 eV in H₂O (as given in Huang, J. Chem. Theory Comput., 20, 7990, 2024) and Ti 2p₃/₂ at 465.4 eV in TiCl₄ (as given in Kahk, Faraday Discuss., 236, 364, 2022). A shift uses no measured value. Bader charges are our DFT code's, in r²SCAN, without the hole. Atoms keep their numbers in the clean stack. A depth counts from the plane that divides two layers, which an interface's own atoms can lie on either side of. Added atoms follow the last. A change is an atom's binding energy with the defect, less its own in the clean stack. Places in Å count from the defect's centre, with z across the layers.", "mean_lines_of_the_clean_stack": [{"line": "Ti 2p", "layer": "electrode", "inner_atoms": 13, "of_which_a_hole_counts_in_the_mean": 1, "shift_eV": "the zero", "Ti 2p₃/₂ binding energy from the Fermi level, eV": {"r²SCAN": 455.18, "LAK": 455.05, "PBEsol": 455.61}, "standard_deviation_of_their_initial_state_shifts_in_PBEsol_eV": 0.03}, {"line": "Hf 4f", "layer": "amorphous HfO₂", "inner_atoms": 13, "of_which_a_hole_counts_in_the_mean": 0, "shift_eV": "the zero", "standard_deviation_of_their_initial_state_shifts_in_PBEsol_eV": 0.35}, {"line": "O 1s", "layer": "amorphous HfO₂", "inner_atoms": 30, "of_which_a_hole_counts_in_the_mean": 3, "shift_eV": "the zero", "O 1s binding energy from the Fermi level, eV": {"r²SCAN": 531.38, "LAK": 531.43, "PBEsol": 531.34}, "standard_deviation_of_their_initial_state_shifts_in_PBEsol_eV": 0.25, "part of the line that is screening by the other layers, in the continuum model, eV": -0.3}], "the_same_atoms_in_the_clean_stack": [{"atom": "Hf225", "place": "2.1 Å into the amorphous HfO₂ from the electrode's outer plane at interface 2", "bonds_angstrom": {"O166": 1.977, "O170": 2.044, "O283": 2.086, "N1": 2.109, "O211": 2.151, "O202": 2.276}, "bader_charge": 2.53, "Hf 4f binding energy from the Fermi level, less that of gaseous HfF₄ from the vacuum, eV": {"r²SCAN": -9.17, "LAK": -9.01, "PBEsol": -9.15}, "its_gain_of_electrons_with_the_hole_in_r²SCAN": 0.54}, {"atom": "Ti26", "place": "in the electrode's outer plane at interface 2", "bonds_angstrom": {"N51": 2.054, "N7": 2.108, "O166": 2.11, "N23": 2.114, "N11": 2.138, "N1": 2.153}, "bader_charge": 1.84, "Ti 2p shift, eV": {"r²SCAN": -0.12, "LAK": -0.12, "PBEsol": -0.11}, "parts_of_PBEsol's_shift_eV": {"initial_state": -0.08, "final_state": -0.03}, "Ti 2p₃/₂ binding energy from the Fermi level, eV": {"r²SCAN": 455.06, "LAK": 454.93, "PBEsol": 455.5}}, {"atom": "O166", "place": "2.0 Å into the amorphous HfO₂ from the electrode's outer plane at interface 2", "bonds_angstrom": {"Hf225": 1.977, "Hf167": 2.029, "Ti26": 2.11}, "bond_angles_degrees": [93, 96, 170], "bader_charge": -1.33, "O 1s shift, eV": {"r²SCAN": -0.37, "LAK": -0.39, "PBEsol": -0.33}, "parts_of_PBEsol's_shift_eV": {"initial_state": -0.03, "final_state": -0.3}, "O 1s binding energy from the Fermi level, eV": {"r²SCAN": 531.0, "LAK": 531.04, "PBEsol": 531.02}, "its_gain_of_electrons_with_the_hole_in_r²SCAN": 0.0}], "with_the_defect": [{"place": "1.9 Å into the amorphous HfO₂ from the electrode's outer plane at interface 2", "new_bonds_angstrom": {"Ti26–O290": 2.01, "O146–Hf147": 2.49, "Hf164–O166": 1.99, "O166–Hf233": 2.09, "Hf167–O290": 2.03, "Hf225–O290": 1.95}, "broken_bonds_angstrom": {"Ti26–O166": 4.33, "O146–Hf164": 3.08, "O166–Hf167": 3.48}, "atoms_with_a_hole": [{"atom": "O290", "which": "added", "place": "1.9 Å into the amorphous HfO₂ from the electrode's outer plane at interface 2", "bonds_angstrom": {"Hf225": 1.951, "Ti26": 2.013, "Hf167": 2.027}, "bond_angles_degrees": [102, 103, 151], "bader_charge": -1.3, "O 1s shift, eV": {"r²SCAN": -0.54, "LAK": -0.57, "PBEsol": -0.48}, "parts_of_PBEsol's_shift_eV": {"initial_state": -0.31, "final_state": -0.17}, "O 1s binding energy from the Fermi level, eV": {"r²SCAN": 530.83, "LAK": 530.86, "PBEsol": 530.86}, "its_gain_of_electrons_with_the_hole_in_r²SCAN": -0.01}, {"atom": "Hf225", "which": "bonded to the added O", "place": "2.4 Å into the amorphous HfO₂ from the electrode's outer plane at interface 2", "bonds_angstrom": {"O290": 1.951, "O170": 2.008, "O211": 2.11, "O283": 2.199, "O166": 2.309, "N1": 2.311, "O202": 2.501}, "bader_charge": 2.66, "Hf 4f binding energy from the Fermi level, less that of gaseous HfF₄ from the vacuum, eV": {"r²SCAN": -8.32, "LAK": -8.15, "PBEsol": -8.38}, "its_gain_of_electrons_with_the_hole_in_r²SCAN": 0.47, "change_eV": {"r²SCAN": 0.85, "LAK": 0.86, "PBEsol": 0.77}, "parts_of_PBEsol's_change_eV": {"initial_state": 0.45, "final_state": 0.32}}, {"atom": "Ti26", "which": "bonded to the added O", "place": "in the electrode's outer plane at interface 2", "bonds_angstrom": {"O290": 2.013, "N51": 2.049, "N23": 2.118, "N7": 2.123, "N1": 2.14, "N11": 2.14}, "bader_charge": 1.89, "Ti 2p shift, eV": {"r²SCAN": 0.01, "LAK": 0.02, "PBEsol": -0.01}, "parts_of_PBEsol's_shift_eV": {"initial_state": 0.01, "final_state": -0.02}, "Ti 2p₃/₂ binding energy from the Fermi level, eV": {"r²SCAN": 455.19, "LAK": 455.07, "PBEsol": 455.6}, "change_eV": {"r²SCAN": 0.13, "LAK": 0.14, "PBEsol": 0.1}, "parts_of_PBEsol's_change_eV": {"initial_state": 0.09, "final_state": 0.01}}, {"atom": "O166", "which": "2.7 Å from the defect's centre", "place": "4.0 Å into the amorphous HfO₂ from the electrode's outer plane at interface 2", "bonds_angstrom": {"Hf164": 1.986, "Hf233": 2.094, "Hf225": 2.309}, "bond_angles_degrees": [103, 104, 147], "bader_charge": -1.31, "O 1s shift, eV": {"r²SCAN": -0.68, "LAK": -0.7, "PBEsol": -0.63}, "parts_of_PBEsol's_shift_eV": {"initial_state": -0.67, "final_state": 0.04}, "O 1s binding energy from the Fermi level, eV": {"r²SCAN": 530.69, "LAK": 530.73, "PBEsol": 530.71}, "its_gain_of_electrons_with_the_hole_in_r²SCAN": 0.0, "change_eV": {"r²SCAN": -0.31, "LAK": -0.32, "PBEsol": -0.3}, "parts_of_PBEsol's_change_eV": {"initial_state": -0.64, "final_state": 0.34}}], "near_atoms_angstrom": {"O290": [0.0, 0.0, 0.0], "Hf225": [-1.88, -0.05, -0.52], "Ti26": [-0.1, 0.16, 2.0], "Hf167": [1.93, 0.5, -0.37], "O210": [1.29, 0.26, -2.3], "O166": [-0.97, 1.44, -2.04], "N23": [1.97, 0.55, 1.84], "N11": [0.31, -1.94, 1.97], "N1": [-2.2, -0.21, 1.77], "O273": [1.57, 2.53, -0.16], "O283": [-1.97, -2.23, -0.33], "N7": [-0.53, 2.23, 1.96], "O157": [2.63, -1.53, -0.3], "O211": [-2.76, 1.85, -0.21], "Ti15": [2.4, -1.55, 1.96], "O170": [-2.5, -0.56, -2.36], "Ti5": [-1.8, -2.25, 1.97]}, "PBEsol's initial-state changes of the near atoms' lines, with no hole, eV": {"Hf225 4f": 0.45, "Ti26 2p": 0.09, "Hf167 4f": -0.21, "O210 1s": -0.4, "O166 1s": -0.64, "N23 1s": -0.12, "N11 1s": -0.09, "N1 1s": -0.15, "O273 1s": -0.08, "O283 1s": -0.28, "N7 1s": 0.03, "O157 1s": -0.2, "O211 1s": -0.23, "Ti15 2p": 0.03, "O170 1s": -0.12, "Ti5 2p": 0.05}}], "agreement_of_the_functionals_on_the_changes": {"margin": 0.1, "all methods": {"on_each_atom's_sign": {"agree": 2, "disagree": 0, "too_close_to_tell": 1}, "on_each_pair's_order": {"agree": 3, "disagree": 0}}, "LAK against r²SCAN": {"on_each_atom's_sign": {"agree": 3, "disagree": 0}, "on_each_pair's_order": {"agree": 3, "disagree": 0}, "mean_difference": 0.00333, "mean_absolute_difference_as_percent_of_the_mean_size": 2.3, "mean_absolute_difference_in_changes_between_atoms_as_percent_of_their_mean_size": 1.7}, "PBEsol against r²SCAN": {"on_each_atom's_sign": {"agree": 2, "disagree": 0, "too_close_to_tell": 1}, "on_each_pair's_order": {"agree": 3, "disagree": 0}, "mean_difference": -0.0333, "mean_absolute_difference_as_percent_of_the_mean_size": 9.3, "mean_absolute_difference_in_changes_between_atoms_as_percent_of_their_mean_size": 7.8}}, "median minutes for one hole on 32 CPUs, with each functional starting from the last one's orbitals": {"PBEsol": 14.8, "r²SCAN": 11.1, "LAK": 10.2}, "run_times": ["single points of the ground state in VASP, in PBEsol, then r²SCAN, then LAK, 2 runs (289 to 290 atoms): 1,468 to 3,989 s each on 32 vCPUs (AMD EPYC, Intel Xeon).", "single points with a core hole in VASP, in PBEsol, then r²SCAN, then LAK, 14 runs (289 to 290 atoms): 1,415 to 6,157 s each on 32 vCPUs (AMD EPYC, Intel Xeon)."]}